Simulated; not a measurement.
{"material": "amorphous SiO₂/largely crystalline HfO₂ with an oxide layer of 50% Sc and 50% Y", "family": "dipole layers between amorphous silica and largely crystalline hafnia", "design": {"dopant": "Y", "codopant": "Sc", "share": 50}, "added_cations_1e14_per_cm2": {"Sc": 3.63, "Y": 3.63}, "method": "Learned potentials made this structure. NEP89 quenched the two films, and PET-MAD relaxed them, and then, with every mass set to 25 u, melted the middle of the stack at 5000 K, held it at 3200 K for 4.5 ps, cooled it to 1400 K in 9 ps and then to 100 K, and relaxed it. r²SCAN at 500 eV (PAW, Γ point, dipole correction) then relaxed it for up to 12 steps, towards 0.12 eV/Å. Atoms tagged 0 stayed where the potentials put them, and those tagged 2 moved as one body. The undoped stacks' and crystalline oxides' values were calculated beforehand in the DFT code, with the same PAW files. A threshold shift is the vacuum step of a blank, which is the same stack with a layer of HfO₂, less this stack's.", "check_against_measurements": "This method missed its check: for six elements, differences between mean shifts were 0.32 V off, where 0.25 was allowed and predicting no change gives 0.44. That supports a large change's direction, and not its size. The other quantities are unchecked. Measured with Sc alone, in other stacks: −0.05 V for a whole film of its oxide, with fixed charge taken out (Adachi et al., ECS Transactions 11(4), 157, 2007). Measured with Y alone, in other stacks: −0.14 V for 0.1 nm of its oxide, and −0.22 V for 0.7 nm (Zheng et al., IEEE Transactions on Electron Devices, 2022).", "limits": "There is no silicon channel, gate metal or fixed charge, and the layer was put at the interface by hand. The potentials have no explicit long-range electrostatics. PET-MAD's energies favour large dipoles more than r²SCAN's do, so it probably exaggerates differences between layers. The slab's free faces can set its gap. The melt's height is fixed by an assumed volume for each oxide, which the added thickness mostly repeats.", "note": "This is one small glass. Its step scatters from glass to glass by 0.6 to 1.2 V, depending on the layer, so only the mean of many is a prediction. A state's shares are as the DFT code divides it among the atoms, and another division would give other shares.", "zero_of_the_shifts": "The blank only adds HfO₂ to HfO₂, which should shift nothing, yet its vacuum step lies 0.26 ± 0.05 V from that of the stack with no layer, for an unknown cause. So the zero of these shifts is unsure by about that much, and those from the blank were mostly more negative than the measured ones.", "threshold_shift_of_all_cells_V": {"mean": -0.287, "standard_error": 0.081, "cells": 128, "mean_from_the_stack_with_no_layer": -0.023}, "r2SCAN": {"vacuum_step_hafnia_less_silica_eV": -1.569, "slab_gap_eV": 4.364, "highest_filled_state_shares": {"O": 0.94, "Si": 0.01, "Hf": 0.05, "Y": 0.0, "Sc": 0.0}, "lowest_empty_state_shares": {"O": 0.4, "Si": 0.0, "Hf": 0.6, "Y": 0.0, "Sc": 0.0}, "threshold_shift_V": 0.467, "largest_force_left_eV_per_angstrom": 0.19, "dopants": {"Sc": {"effective_coordination_number": 4.88, "oxygen_bond_angstrom": 2.066, "share_of_its_oxygens_on_Si": 0.42, "share_of_its_oxygens_on_Hf": 0.53}, "Y": {"effective_coordination_number": 4.86, "oxygen_bond_angstrom": 2.249, "share_of_its_oxygens_on_Si": 0.58, "share_of_its_oxygens_on_Hf": 0.42}}, "Si_O_Si_bridges": 41, "oxygens_on_one_Si": 14, "O_O_bonds": 0}, "structure_from_the_learned_potentials": {"cell_angstrom": [10.5, 10.5, 29.0], "elements": "O Si O Si O O Si Si O Si O Si O O O O Si O O O O Si Si O O O Si O O O O O Si O O O O Si O O O O Si O O Si Si Si O O O Si O O Si O O O O O O Si Si O O O O O Si Si Si Si O O O O O Hf O Hf O Hf O O O O Hf O O O Hf O O O Hf Hf O O O O O Hf O O O Hf O O O O O Hf Hf Hf Hf Hf Hf O O Hf O O O O Hf Hf O Hf O O Hf O Hf O O O O Hf Hf Hf O O O O Y O Sc O Sc Y O O Sc O O Y O O O O O Y O Sc", "tags": "11000111100000111010100001100110101010001001010000001100100111111111110012121112111122121221121111122122122212211212212221221212222211112212121111111111111111111111", "positions_angstrom": [[6.171, 0.806, 12.102], [6.717, 3.857, 10.779], [5.775, 4.204, 5.53], [0.482, 7.724, 6.174], [7.397, 4.171, 7.54], [2.883, 3.798, 9.943], [7.556, 0.201, 11.531], [5.147, 1.919, 12.597], [5.608, 3.338, 11.875], [7.151, 4.893, 6.093], [1.87, 5.605, 8.409], [2.647, 4.184, 8.419], [4.549, 8.046, 6.431], [10.038, 4.964, 7.405], [6.86, 2.733, 9.627], [5.969, 5.253, 10.423], [6.154, 6.733, 9.835], [0.224, 9.252, 5.629], [7.509, 7.618, 9.711], [6.677, 8.81, 7.544], [8.686, 1.399, 11.751], [1.114, 0.074, 6.082], [10.056, 5.0, 5.774], [2.691, 8.866, 8.334], [0.391, 0.531, 7.45], [9.996, 5.489, 12.601], [2.152, 4.512, 15.07], [0.072, 7.45, 7.749], [1.223, 1.496, 5.3], [10.151, 5.748, 9.918], [0.938, 1.16, 11.972], [8.544, 4.627, 5.269], [5.314, 7.433, 12.494], [0.797, 4.043, 5.293], [0.733, 5.3, 14.96], [3.434, 2.932, 5.585], [7.148, 10.218, 9.994], [5.918, 7.465, 7.062], [4.088, 4.281, 7.684], [10.306, 6.548, 5.291], [3.631, 1.708, 11.991], [8.363, 1.619, 7.635], [0.286, 5.98, 8.43], [10.474, 3.348, 11.092], [2.669, 10.062, 6.135], [3.557, 7.187, 15.84], [9.507, 0.617, 8.257], [7.537, 9.067, 8.89], [5.611, 6.534, 8.355], [2.092, 7.518, 6.122], [8.942, 9.605, 8.362], [4.738, 3.371, 6.487], [8.157, 4.378, 11.183], [10.048, 1.16, 9.668], [7.131, 2.637, 8.025], [1.788, 3.089, 7.547], [4.156, 3.089, 18.585], [5.706, 2.26, 7.258], [6.842, 6.506, 6.125], [5.674, 4.275, 16.167], [2.609, 7.862, 16.929], [10.166, 1.759, 11.145], [3.705, 9.329, 14.124], [5.098, 7.58, 10.808], [6.819, 7.199, 12.991], [4.668, 6.07, 13.063], [8.048, 9.472, 12.386], [2.527, 3.944, 13.616], [2.438, 0.575, 12.119], [9.722, 4.785, 11.182], [1.808, 2.898, 5.909], [3.081, 8.616, 6.769], [9.027, 0.111, 20.086], [2.04, 9.027, 23.727], [0.341, 5.035, 18.131], [5.541, 9.025, 23.723], [3.241, 5.66, 15.454], [0.251, 6.67, 19.552], [2.884, 7.96, 14.455], [3.791, 2.628, 23.289], [0.146, 7.996, 17.977], [2.242, 4.23, 18.313], [7.748, 0.253, 17.859], [1.907, 7.898, 19.828], [3.794, 4.097, 21.898], [7.293, 4.096, 21.907], [3.733, 6.939, 19.63], [2.049, 6.584, 23.671], [3.757, 5.616, 18.065], [0.29, 4.1, 21.91], [7.29, 2.623, 23.293], [9.289, 2.557, 19.305], [2.069, 0.107, 20.097], [9.04, 6.583, 23.678], [2.03, 9.194, 18.276], [0.318, 1.293, 19.615], [5.162, 2.068, 14.191], [7.391, 5.56, 18.026], [2.067, 5.399, 20.046], [2.044, 3.776, 23.719], [7.295, 1.371, 21.707], [3.686, 1.325, 19.469], [3.799, 6.626, 21.712], [0.283, 1.374, 21.712], [7.408, 4.15, 14.126], [5.543, 5.215, 22.195], [0.288, 9.346, 21.913], [7.294, 6.624, 21.716], [9.117, 7.924, 19.978], [3.789, 9.346, 21.906], [9.039, 3.775, 23.727], [5.577, 4.57, 18.131], [8.906, 4.218, 18.217], [3.792, 7.877, 23.299], [8.266, 8.322, 14.004], [0.29, 7.879, 23.306], [9.041, 5.216, 22.202], [7.211, 8.33, 18.184], [5.542, 1.332, 23.659], [7.291, 7.876, 23.303], [3.79, 1.371, 21.707], [8.922, 3.64, 16.296], [7.293, 9.343, 21.908], [5.542, 6.582, 23.672], [6.127, 9.547, 16.83], [0.289, 2.628, 23.297], [5.173, 7.37, 15.9], [5.542, 10.459, 22.19], [0.293, 6.626, 21.721], [9.039, 9.027, 23.731], [2.039, 10.463, 22.196], [5.538, 3.774, 23.719], [9.077, 9.221, 18.474], [8.116, 6.521, 15.082], [1.815, 2.597, 19.371], [6.974, 3.066, 18.442], [2.039, 1.336, 23.663], [9.039, 10.463, 22.196], [7.395, 1.377, 19.444], [2.044, 5.216, 22.197], [2.284, 3.427, 16.311], [9.037, 1.333, 23.67], [10.182, 8.259, 13.848], [5.552, 0.627, 19.932], [3.772, 1.505, 15.91], [2.357, 6.697, 11.421], [6.247, 5.719, 14.682], [4.206, 8.637, 18.835], [9.177, 4.931, 14.658], [6.984, 2.615, 15.656], [7.443, 9.457, 15.425], [0.298, 0.001, 18.105], [2.947, 8.196, 10.189], [9.053, 5.386, 20.036], [5.541, 5.759, 19.971], [3.427, 4.649, 11.784], [2.628, 9.812, 11.164], [5.678, 1.084, 16.741], [2.701, 0.049, 13.686], [4.733, 8.876, 12.961], [3.082, 0.47, 17.755], [1.113, 6.885, 13.308], [4.39, 9.868, 15.46], [7.432, 6.812, 19.616]]}, "structure_after_r2SCAN": {"cell_angstrom": [10.5, 10.5, 29.0], "elements": "O Si O Si O O Si Si O Si O Si O O O O Si O O O O Si Si O O O Si O O O O O Si O O O O Si O O O O Si O O Si Si Si O O O Si O O Si O O O O O O Si Si O O O O O Si Si Si Si O O O O O Hf O Hf O Hf O O O O Hf O O O Hf O O O Hf Hf O O O O O Hf O O O Hf O O O O O Hf Hf Hf Hf Hf Hf O O Hf O O O O Hf Hf O Hf O O Hf O Hf O O O O Hf Hf Hf O O O O Y O Sc O Sc Y O O Sc O O Y O O O O O Y O Sc", "tags": "11000111100000111010100001100110101010001001010000001100100111111111110012121112111122121221121111122122122212211212212221221212222211112212121111111111111111111111", "positions_angstrom": [[6.086, 0.802, 11.975], [6.607, 3.905, 10.739], [5.775, 4.204, 5.53], [0.482, 7.724, 6.174], [7.397, 4.171, 7.54], [2.857, 3.803, 9.944], [7.507, 0.232, 11.482], [5.075, 1.908, 12.495], [5.495, 3.348, 11.805], [7.151, 4.893, 6.093], [1.87, 5.605, 8.409], [2.647, 4.184, 8.419], [4.549, 8.046, 6.431], [10.038, 4.964, 7.405], [6.802, 2.764, 9.61], [5.838, 5.311, 10.453], [6.07, 6.783, 9.852], [0.224, 9.252, 5.629], [7.446, 7.646, 9.754], [6.677, 8.81, 7.544], [8.602, 1.466, 11.68], [1.114, 0.074, 6.082], [10.056, 5.0, 5.774], [2.691, 8.866, 8.334], [0.391, 0.531, 7.45], [9.81, 5.661, 12.497], [1.971, 4.46, 14.974], [0.072, 7.45, 7.749], [1.223, 1.496, 5.3], [10.096, 5.793, 9.877], [0.837, 1.272, 12.016], [8.544, 4.627, 5.269], [5.158, 7.521, 12.447], [0.797, 4.043, 5.293], [0.519, 5.082, 14.682], [3.434, 2.932, 5.585], [7.135, 10.248, 9.943], [5.918, 7.465, 7.062], [4.088, 4.281, 7.684], [10.306, 6.548, 5.291], [3.557, 1.67, 11.91], [8.363, 1.619, 7.635], [0.286, 5.98, 8.43], [10.372, 3.432, 11.097], [2.669, 10.062, 6.135], [3.397, 7.241, 15.796], [9.507, 0.617, 8.257], [7.537, 9.067, 8.89], [5.611, 6.534, 8.355], [2.092, 7.518, 6.122], [8.942, 9.605, 8.362], [4.738, 3.371, 6.487], [8.05, 4.454, 11.097], [10.053, 1.197, 9.657], [7.131, 2.637, 8.025], [1.788, 3.089, 7.547], [4.104, 3.404, 18.523], [5.706, 2.26, 7.258], [6.842, 6.506, 6.125], [5.499, 4.371, 16.01], [2.68, 8.064, 16.977], [10.092, 1.833, 11.123], [3.59, 9.41, 14.125], [4.964, 7.648, 10.757], [6.667, 7.316, 12.91], [4.511, 6.153, 13.008], [8.026, 9.538, 12.365], [2.623, 3.815, 13.663], [2.312, 0.62, 12.125], [9.606, 4.868, 11.128], [1.808, 2.898, 5.909], [3.081, 8.616, 6.769], [8.976, 0.399, 19.847], [2.001, 9.339, 23.478], [0.295, 5.32, 17.894], [5.501, 9.337, 23.474], [2.763, 5.812, 15.414], [0.235, 6.954, 19.319], [2.701, 8.096, 14.468], [3.752, 2.939, 23.04], [0.096, 8.296, 17.721], [2.203, 4.496, 18.149], [7.624, 0.54, 17.66], [1.937, 8.236, 19.569], [3.754, 4.409, 21.65], [7.253, 4.408, 21.658], [3.766, 7.297, 19.309], [2.01, 6.896, 23.423], [3.724, 5.87, 17.839], [0.251, 4.412, 21.662], [7.25, 2.935, 23.045], [9.22, 2.85, 19.111], [1.988, 0.37, 19.836], [9.0, 6.895, 23.43], [1.804, 9.531, 18.036], [0.247, 1.605, 19.387], [5.14, 2.032, 14.084], [7.338, 5.802, 17.798], [2.008, 5.711, 19.812], [2.005, 4.087, 23.47], [7.255, 1.682, 21.459], [3.646, 1.589, 19.214], [3.759, 6.937, 21.464], [0.243, 1.686, 21.464], [7.223, 4.145, 13.987], [5.504, 5.526, 21.946], [0.249, 9.657, 21.665], [7.254, 6.935, 21.468], [9.12, 8.218, 19.744], [3.75, 9.657, 21.658], [8.999, 4.086, 23.478], [5.528, 4.82, 17.937], [8.861, 4.488, 17.989], [3.752, 8.188, 23.051], [8.098, 8.404, 14.029], [0.251, 8.19, 23.058], [9.001, 5.527, 21.954], [7.263, 8.55, 17.975], [5.502, 1.643, 23.41], [7.251, 8.187, 23.054], [3.75, 1.682, 21.459], [8.798, 3.753, 16.146], [7.253, 9.654, 21.66], [5.502, 6.893, 23.424], [5.925, 9.788, 16.901], [0.25, 2.939, 23.048], [4.995, 7.257, 15.686], [5.502, 10.771, 21.941], [0.253, 6.938, 21.473], [8.999, 9.338, 23.482], [2.0, 10.774, 21.947], [5.498, 4.085, 23.471], [9.004, 9.507, 18.237], [7.94, 6.536, 14.956], [1.764, 2.865, 19.187], [6.906, 3.321, 18.241], [1.999, 1.647, 23.415], [8.999, 10.774, 21.948], [7.337, 1.666, 19.255], [2.004, 5.528, 21.948], [2.141, 3.46, 16.265], [8.997, 1.644, 23.421], [10.038, 8.295, 13.993], [5.5, 0.879, 19.73], [3.602, 1.657, 15.639], [2.224, 6.722, 11.446], [6.081, 5.772, 14.546], [4.683, 8.822, 18.515], [8.964, 4.944, 14.442], [6.857, 2.682, 15.632], [7.212, 9.537, 15.384], [0.177, 0.34, 17.837], [2.803, 8.224, 10.211], [9.029, 5.69, 19.796], [5.497, 6.043, 19.747], [3.331, 4.683, 11.778], [2.385, 9.803, 11.229], [5.422, 1.316, 16.736], [2.601, 0.17, 13.718], [4.537, 8.948, 12.901], [2.962, 0.683, 17.537], [0.952, 6.956, 13.344], [4.32, 9.946, 15.429], [7.401, 7.083, 19.382]]}, "run_times": ["melt and quench of 2 cells with the learned potential PET-MAD, 64 runs (164 atoms): 2,066 to 5,312 s each on 4 vCPUs (AMD EPYC, Intel Xeon).", "r²SCAN relaxation, 128 runs (164 atoms): 88 to 698 s each on 16 vCPUs (AMD EPYC, Intel Xeon).", "HSE06 single point, 4 runs (164 atoms): 453 to 908 s each on 16 vCPUs (AMD EPYC, Intel Xeon)."]}